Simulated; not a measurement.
{"formula": "Zr3IrPd", "space_group": "Cmcm", "property": "electric field gradients and quadrupole couplings", "method": {"name": "r²SCAN", "program": "our DFT code", "known_error": "These runs use's own PAW data, which differ from the ground state's."}, "notes": ["The gradients are for atoms at rest. Vzz is the tensor's principal value of largest size. A coupling is the size of eQVzz/h, for the isotope's tabulated quadrupole moment Q (Stone, IAEA, INDC(NDS)-0833, 2021). A site's number counts its element's sites in the structure's order.", "Spin–orbit coupling is left out, which can move the gradients at and beside Ir. In our tests it moved some heavy elements' by next to nothing, and Bi's in Bi₂Se₃ by over half."], "caution": "Some of these results are doubtful; see the notes after them.", "structure": {"cell": {"a": 4.724, "b": 17.041, "c": 4.743}, "sites": [["Zr", "4c", 0, 0.0585, 0.25], ["Zr", "4c", 0, 0.2499, 0.25], ["Zr", "4c", 0, 0.4411, 0.25], ["Ir", "4c", 0, 0.8398, 0.25], ["Pd", "4c", 0, 0.6515, 0.25]], "relaxed_in": "r²SCAN", "starting_structure": "a calculated one from the Alexandria database"}, "values": {"sites": {"Zr1": {"Vzz_1e21_V_per_m2": 4.48, "asymmetry": 0.01, "isotope": "91Zr", "quadrupole_coupling_size_MHz": 19.1, "highest_NQR_line_MHz": 5.72}, "Zr2": {"Vzz_1e21_V_per_m2": 2.3, "asymmetry": 0.03, "isotope": "91Zr", "quadrupole_coupling_size_MHz": 9.78, "highest_NQR_line_MHz": 2.93}, "Zr3": {"Vzz_1e21_V_per_m2": 3.21, "asymmetry": 0.2, "isotope": "91Zr", "quadrupole_coupling_size_MHz": 13.7, "highest_NQR_line_MHz": 4.06}, "Ir": {"Vzz_1e21_V_per_m2": -7.6, "asymmetry": 0.23, "Vzz_axis": "along b", "isotope": "191Ir", "quadrupole_coupling_size_MHz": 150, "highest_NQR_line_MHz": 75.6}, "Pd": {"Vzz_1e21_V_per_m2": -5.4, "asymmetry": 0.06, "isotope": "105Pd", "quadrupole_coupling_size_MHz": 86.1, "highest_NQR_line_MHz": 25.8}}}, "ground_state": {"method": "r²SCAN", "program": "our DFT code", "energy_above_hull_meV_per_atom": 69, "magnetic_order": "none"}, "notes_on_the_results": {"notes": ["By Löwdin's projections in our DFT code, Ir's d orbitals hold 8.01 electrons, and dxy + dx²−y² − (dxz + dyz)/2 − dz² is +0.06, with z along the axis of Vzz. These counts move charge from anions to cations, so they compare only between sites with like neighbours, and to about 0.03 electron. A positive imbalance makes Vzz more positive, but uneven p orbitals, which aren't counted, often outweigh it.", "The gradient at Pd is what is left of large parts that cancel. In our repeats of gradients over 0.3 × 10²¹ V/m² that passed our other checks, our DFT code's and VASP's sizes differed by over a quarter at 3 of 36 sites of Pd.", "The gradient at Ir is less sure than the known error says.", "At Zr1, Zr2, Zr3 and Pd, a coarser mesh of k-points may change the gradient by up to a quarter, or by 0.04 × 10²¹ V/m² where it is small."]}, "run_times": {"this_property": ["Our DFT code, r²SCAN single point with electric field gradients (10 atoms, 2,240 k-points): 1.8 min on 4 vCPUs (Intel Xeon).", "Our DFT code, r²SCAN single point with electric field gradients on a coarser k-mesh as a check (10 atoms, 1,080 k-points): 55 s on 4 vCPUs (Intel Xeon).", "Our DFT code, r²SCAN single point (10 atoms, 540 k-points): 1.7 min on 4 vCPUs (Intel Xeon).", "Together these used 17 vCPU-minutes."]}}